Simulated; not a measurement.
{"material": "amorphous Sn₇₁W₁₆Mg₁₃ oxide", "nominal_atomic_percent": {"Mg": 4.29, "O": 67.0, "Sn": 23.43, "W": 5.28}, "how_its_cells_were_made": "The learned potential PET-MAD-S 1.6 cooled 6 melts of about 99 atoms (starting temperature 3200 to 3600 K) at 69 to 79 K/ps, with its pressure corrected to DFT's, to 45% of their starting temperature, and then to 300 K in a few ps. VASP, in r²SCAN+rVV10 without spin, then relaxed each glass's atoms and volume at 0 K. Springs kept the hot anions from pairing. So fast a quench leaves more disorder than a real glass has, and the composition may really crystallise or unmix.", "cell": "Number 2 of 6. One cell's values scatter about the glass's.", "atoms_in_the_cell": {"Mg": 4, "O": 65, "Sn": 23, "W": 5}, "structure": {"method": "A learned potential's quench, last relaxed in r²SCAN+rVV10 by our DFT code.", "cubic_cell_side_angstrom": 10.798, "positions_angstrom": {"Mg": [[0.65, 10.72, 7.49], [8.22, 8.93, 3.35], [6.99, 9.58, 8.95], [9.73, 8.12, 8.82]], "O": [[10.13, 0.25, 5.98], [1.9, 3.79, 2.97], [2.85, 9.91, 0.96], [10.44, 1.33, 3.12], [1.97, 5.31, 0.27], [9.83, 3.56, 6.65], [10.63, 9.59, 9.94], [8.68, 9.53, 7.89], [2.43, 3.81, 5.56], [3.05, 1.32, 3.55], [5.41, 10.74, 7.97], [4.84, 4.67, 7.29], [0.6, 7.14, 9.53], [4.77, 7.67, 2.85], [5.03, 0.49, 5.36], [6.07, 8.35, 7.73], [9.99, 8.59, 4.29], [8.71, 9.8, 1.68], [10.73, 6.14, 3.07], [4.5, 8.93, 5.09], [2.22, 9.4, 3.65], [0.37, 8.36, 1.46], [8.27, 2.52, 4.97], [2.18, 6.72, 4.12], [0.14, 5.78, 5.82], [7.87, 7.26, 2.32], [1.79, 5.57, 7.97], [4.46, 5.08, 4.05], [7.34, 2.56, 7.86], [7.4, 4.96, 6.98], [9.42, 4.97, 8.74], [10.07, 1.3, 8.46], [10.1, 1.05, 0.48], [9.79, 3.74, 2.99], [8.46, 5.51, 4.88], [2.7, 8.95, 9.05], [5.16, 5.45, 0.98], [2.53, 10.63, 6.73], [1.83, 1.91, 0.84], [6.57, 3.17, 10.35], [7.7, 0.15, 10.15], [7.6, 8.74, 5.22], [3.87, 4.1, 9.7], [7.32, 0.51, 6.42], [3.52, 7.08, 6.67], [4.02, 6.69, 9.27], [8.32, 8.33, 10.22], [5.87, 6.61, 5.6], [4.33, 0.89, 10.33], [10.65, 3.6, 0.1], [8.07, 5.14, 0.81], [4.65, 2.79, 2.08], [3.13, 7.52, 0.75], [5.74, 8.39, 0.32], [1.66, 0.48, 9.13], [0.45, 8.71, 7.14], [5.49, 3.0, 5.2], [4.87, 10.39, 2.17], [9.24, 7.02, 7.22], [8.0, 0.11, 3.77], [1.4, 3.33, 8.75], [3.89, 2.11, 7.61], [6.67, 6.05, 9.36], [7.65, 2.21, 2.05], [6.96, 4.59, 3.13]], "Sn": [[4.09, 7.0, 4.69], [0.81, 8.06, 3.31], [6.38, 3.72, 1.41], [3.62, 1.07, 1.36], [3.01, 3.92, 7.6], [6.09, 9.64, 6.12], [6.4, 4.78, 5.07], [3.53, 0.23, 8.62], [5.74, 1.75, 6.84], [7.51, 4.23, 9.01], [7.27, 6.97, 0.37], [0.54, 1.9, 9.86], [5.39, 6.54, 7.68], [8.95, 1.65, 6.86], [1.14, 5.0, 4.34], [8.81, 5.51, 2.78], [3.23, 10.54, 4.88], [1.53, 8.7, 10.73], [0.55, 5.04, 9.58], [3.75, 3.19, 3.97], [9.39, 9.11, 6.12], [0.43, 2.81, 1.94], [1.95, 7.57, 7.78]], "W": [[8.66, 1.68, 3.44], [9.15, 10.32, 0.09], [4.4, 8.75, 1.5], [3.72, 5.57, 10.64], [9.31, 5.32, 6.57]]}}, "density": {"method": "The volume that VASP's r²SCAN+rVV10 gave after the learned potential's quench.", "known_error": "It was 4% from the measured density (root mean square) in 45 oxide glasses and dense films.", "g_per_cm3": 6.31}, "thermal_conductivity": {"method": "Calculated by the harmonic theory of Allen and Feldman, in r²SCAN+rVV10 without spin, by our plane-wave PAW DFT code. That relaxed the cell's atoms again at its volume, to 0.003 eV/Å, and found its force constants by perturbation theory, at 500 eV and Γ. They were interpolated to 4×4×4 wavevectors, with the long-ranged forces of the Born charges. A mode's diffusivity sums its couplings to the others by the heat flux, and we gave that sum's delta function a Gaussian's standard deviation of 1.2 meV, which is four spacings of the lower half of the modes. The modes have Bose–Einstein statistics, and the structure is frozen at every temperature. Anharmonicity, the long free paths of sound waves, any electrons' heat and a film's interfaces are left out.", "known_error": "It usually reads low, and it failed its check on films. For about 55 bulk oxide glasses at room temperature, it gave a median 0.8 of the measured value, and 0.65 to 1.1 for eight in ten. About a quarter of those were measured as diffusivities, which we multiplied by our own heat capacities. For 19 oxide and nitride films the median was 0.8 too, but that range was 0.5 to 1.6, and it predicted the changes between one laboratory's films no better than assuming none. In–Zn and In–Ga–Zn oxides read 0.45 to 0.75, and no oxide of Hf or Zr could be checked. Other temperatures are nearly unchecked, and the cold values can be much lower still, as Si₃N₄'s was at 100 K.", "at_300_k_w_per_m_k": 0.736, "along_x_y_and_z_at_300_k_w_per_m_k": [0.742, 0.747, 0.719], "by_temperature_w_per_m_k": {"100 K": 0.394, "150 K": 0.529, "200 K": 0.623, "250 K": 0.689, "300 K": 0.736, "400 K": 0.795, "500 K": 0.828, "600 K": 0.848}}, "dielectric_response": {"method": "Perturbation theory in r²SCAN+rVV10 by our DFT code, on a shifted 2×2×2 mesh, with the ions' part from the harmonic modes at Γ. One soft mode can dominate that part in a cell.", "known_error": "These weren't themselves checked against measurements. In 356 oxide cells both constants were a median 2% above those of a method in VASP, whose static constant erred by about 25% against measured oxides. That one was 1.6 to 1.8 times too high for five of nine films with much La or Zr, and only 0.4 to 0.6 of the four highest measured constants, those of Nb₂O₅, SrTa₂O₆, LaLuO₃ and a bismuth borate.", "electronic_dielectric_constant": 4.07, "static_dielectric_constant": 14.4, "mean_born_charges_e": {"Mg": 2.23, "O": -2.02, "Sn": 4.2, "W": 5.1}}, "run_times": ["r²SCAN+rVV10 relaxation, perturbation theory with a field and Allen–Feldman sums in our DFT code (97 atoms): 588 s on 16 vCPUs (AMD EPYC)."]}